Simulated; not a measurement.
{"series": "Capture at the levels of Se_O in β-Ga₂O₃", "what_changes": "the charge", "about": "These values are gathered from the members' own records, and the series may have further members that aren't given here. A pair of members is compared in the methods that have both. The methods disagree on it if two put it in opposite orders, each by more than any stated margin, and it's otherwise too close to tell if one is within that margin. Signs are counted likewise. A percentage is null where the mean size is within the margin. Agreement between methods doesn't show that they're right.", "quantities": [{"quantity": "the level above the valence band, in eV", "methods_and_checks": ["DFT, in supercells of 120 to 224 sites, with the screened hybrid HSE06, r²SCAN with 1/ε∞ of exact exchange (DD-r²SCAN), the middle-range hybrid HISS and plain r²SCAN. Each has its own band edges and its own curves, along the line between the two charges' minima. A small v is a vacancy. HSE06's levels passed their lab check, missing 55 measured ones, mostly in Si, Ge and GaN, by 0.13 eV on average (10% of the gap), while HISS's and r²SCAN's failed it. HSE06's differences within a host missed by 0.14 eV, nearly their own mean size, its only three in oxides were about 0.4 eV too shallow, and no gate oxide or silicon nitride was checked."], "members": [{"member": "(+6/+5)", "note": "It lies on site 2 of O's 3 kinds (4 Ga at a mean 2.01 Å in the crystal). +5 is never the stable charge. Its own record has further notes. In Se_O(+6), Se has left its site. In Se_O(+5), Se has left its site.", "HSE06": 1.32, "DD-r²SCAN": 1.95, "HISS": 1.97, "r²SCAN": 0.31}, {"member": "(+5/+4)", "note": "It lies on site 2 of O's 3 kinds (4 Ga at a mean 2.01 Å in the crystal). +5 is never the stable charge. Its own record has further notes. In Se_O(+5), Se has left its site. In Se_O(+4), Se has left its site. It's outside the gap in r²SCAN.", "HSE06": 0.56, "DD-r²SCAN": 1.2, "HISS": 1.06, "r²SCAN": -0.21}, {"member": "(+3/+2)", "note": "It lies on site 1 of O's 3 kinds (3 Ga at a mean 1.91 Å in the crystal). +3 is never the stable charge.", "HSE06": 0.78, "DD-r²SCAN": 1.39, "r²SCAN": 0.05}, {"member": "(+2/+1)", "note": "It lies on site 1 of O's 3 kinds (3 Ga at a mean 1.91 Å in the crystal). +1 is never the stable charge. Its own record has further notes.", "HSE06": 1.95, "DD-r²SCAN": 2.52, "HISS": 2.59, "r²SCAN": 0.88}, {"member": "(+1/0)", "note": "It lies on site 1 of O's 3 kinds (3 Ga at a mean 1.91 Å in the crystal). +1 is never the stable charge.", "HSE06": 1.44, "DD-r²SCAN": 2.09, "HISS": 1.99}]}, {"quantity": "the mean of the two charges' relaxation energies, in eV", "methods_and_checks": ["DFT, in supercells of 120 to 224 sites, with the screened hybrid HSE06, r²SCAN with 1/ε∞ of exact exchange (DD-r²SCAN), the middle-range hybrid HISS and plain r²SCAN. Each has its own band edges and its own curves, along the line between the two charges' minima. A small v is a vacancy. These missed their lab check: 20 in HSE06, mostly in GaN, were too large by 0.17 eV on average (53% of their mean), as an offset and not a factor, though changes within a host were good to 28%."], "members": [{"member": "(+6/+5)", "note": "It lies on site 2 of O's 3 kinds (4 Ga at a mean 2.01 Å in the crystal). +5 is never the stable charge. Its own record has further notes. In Se_O(+6), Se has left its site. In Se_O(+5), Se has left its site. HSE06's, DD-r²SCAN's and r²SCAN's rest on an extended curve.", "HSE06": 2.13, "DD-r²SCAN": 2.32, "HISS": 2.39, "r²SCAN": 1.87}, {"member": "(+5/+4)", "note": "It lies on site 2 of O's 3 kinds (4 Ga at a mean 2.01 Å in the crystal). +5 is never the stable charge. Its own record has further notes. In Se_O(+5), Se has left its site. In Se_O(+4), Se has left its site. r²SCAN's rests on an extended curve.", "HSE06": 1.34, "HISS": 1.45, "r²SCAN": 1.19}, {"member": "(+3/+2)", "note": "It lies on site 1 of O's 3 kinds (3 Ga at a mean 1.91 Å in the crystal). +3 is never the stable charge. r²SCAN's rests on an extended curve.", "DD-r²SCAN": 1.2, "HISS": 1.24, "r²SCAN": 0.98}, {"member": "(+2/+1)", "note": "It lies on site 1 of O's 3 kinds (3 Ga at a mean 1.91 Å in the crystal). +1 is never the stable charge. Its own record has further notes. HSE06's and r²SCAN's rest on an extended curve.", "HSE06": 2.21, "DD-r²SCAN": 2.49, "HISS": 2.64, "r²SCAN": 1.87}, {"member": "(+1/0)", "note": "It lies on site 1 of O's 3 kinds (3 Ga at a mean 1.91 Å in the crystal). +1 is never the stable charge.", "HSE06": 1.03, "DD-r²SCAN": 1.05, "HISS": 1.09, "r²SCAN": 0.84}]}, {"quantity": "the classical barrier to capturing an electron, in eV, where the level is in the gap and the curves give one under 2.5", "methods_and_checks": ["DFT, in supercells of 120 to 224 sites, with the screened hybrid HSE06, r²SCAN with 1/ε∞ of exact exchange (DD-r²SCAN), the middle-range hybrid HISS and plain r²SCAN. Each has its own band edges and its own curves, along the line between the two charges' minima. A small v is a vacancy. These missed their lab check: half of 16 in HSE06 were 0.12 to 2.3 eV where the measured activation energy is under 0.09, so a high one doesn't show that the real capture is slow."], "members": [{"member": "(+6/+5)", "note": "It lies on site 2 of O's 3 kinds (4 Ga at a mean 2.01 Å in the crystal). +5 is never the stable charge. Its own record has further notes. In Se_O(+6), Se has left its site. In Se_O(+5), Se has left its site. HSE06's, DD-r²SCAN's and r²SCAN's rest on an extended curve."}, {"member": "(+5/+4)", "note": "It lies on site 2 of O's 3 kinds (4 Ga at a mean 2.01 Å in the crystal). +5 is never the stable charge. Its own record has further notes. In Se_O(+5), Se has left its site. In Se_O(+4), Se has left its site. HSE06's, DD-r²SCAN's and HISS's rest on an extended curve."}, {"member": "(+3/+2)", "note": "It lies on site 1 of O's 3 kinds (3 Ga at a mean 1.91 Å in the crystal). +3 is never the stable charge."}, {"member": "(+2/+1)", "note": "It lies on site 1 of O's 3 kinds (3 Ga at a mean 1.91 Å in the crystal). +1 is never the stable charge. Its own record has further notes. HSE06's, DD-r²SCAN's, HISS's and r²SCAN's rest on an extended curve.", "HSE06": 0.0, "DD-r²SCAN": 0.08, "HISS": 0.02, "r²SCAN": 0.0}, {"member": "(+1/0)", "note": "It lies on site 1 of O's 3 kinds (3 Ga at a mean 1.91 Å in the crystal). +1 is never the stable charge."}]}, {"quantity": "the classical barrier to capturing a hole, in eV, where the level is in the gap and the curves give one under 2.5", "methods_and_checks": ["DFT, in supercells of 120 to 224 sites, with the screened hybrid HSE06, r²SCAN with 1/ε∞ of exact exchange (DD-r²SCAN), the middle-range hybrid HISS and plain r²SCAN. Each has its own band edges and its own curves, along the line between the two charges' minima. A small v is a vacancy. These missed their lab check: half of 16 in HSE06 were 0.12 to 2.3 eV where the measured activation energy is under 0.09, so a high one doesn't show that the real capture is slow."], "members": [{"member": "(+6/+5)", "note": "It lies on site 2 of O's 3 kinds (4 Ga at a mean 2.01 Å in the crystal). +5 is never the stable charge. Its own record has further notes. In Se_O(+6), Se has left its site. In Se_O(+5), Se has left its site.", "DD-r²SCAN": 0.03, "HISS": 0.04}, {"member": "(+5/+4)", "note": "It lies on site 2 of O's 3 kinds (4 Ga at a mean 2.01 Å in the crystal). +5 is never the stable charge. Its own record has further notes. In Se_O(+5), Se has left its site. In Se_O(+4), Se has left its site.", "DD-r²SCAN": 0.0, "HISS": 0.02}, {"member": "(+3/+2)", "note": "It lies on site 1 of O's 3 kinds (3 Ga at a mean 1.91 Å in the crystal). +3 is never the stable charge.", "HSE06": 0.02, "DD-r²SCAN": 0.02, "HISS": 0.0}, {"member": "(+2/+1)", "note": "It lies on site 1 of O's 3 kinds (3 Ga at a mean 1.91 Å in the crystal). +1 is never the stable charge. Its own record has further notes.", "HSE06": 0.01, "DD-r²SCAN": 0.0, "HISS": 0.01}, {"member": "(+1/0)", "note": "It lies on site 1 of O's 3 kinds (3 Ga at a mean 1.91 Å in the crystal). +1 is never the stable charge. HSE06's and DD-r²SCAN's rest on an extended curve.", "HSE06": 0.09, "r²SCAN": 0.0}]}]}